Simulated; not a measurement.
{"material": "amorphous SiO₂/largely crystalline HfO₂ with an oxide layer of 75% Zr and 25% P", "family": "dipole layers between amorphous silica and largely crystalline hafnia", "design": {"dopant": "P", "codopant": "Zr", "share": 75}, "added_cations_1e14_per_cm2": {"P": 1.81, "Zr": 5.44}, "method": "Learned potentials made this structure. NEP89 quenched the two films, and PET-MAD relaxed them, and then, with every mass set to 25 u, melted the middle of the stack at 5000 K, held it at 3200 K for 4.5 ps, cooled it to 1400 K in 9 ps and then to 100 K, and relaxed it. r²SCAN at 500 eV (PAW, Γ point, dipole correction) then relaxed it for up to 12 steps, towards 0.12 eV/Å. Atoms tagged 0 stayed where the potentials put them, and those tagged 2 moved as one body. The undoped stacks' and crystalline oxides' values were calculated beforehand in the DFT code, with the same PAW files. A threshold shift is the vacuum step of a blank, which is the same stack with a layer of HfO₂, less this stack's. In trials with P alone, no chain of bonds joined the silica to the hafnia in 3 of 16 cells. The shift of such a cell is that of two separate faces with the oxide between them, and not of a bonded gate stack.", "check_against_measurements": "This method missed its check: for six elements, differences between mean shifts were 0.32 V off, where 0.25 was allowed and predicting no change gives 0.44. That supports a large change's direction, and not its size. The other quantities are unchecked. No measured shift was compared for P. No measured shift was compared for Zr.", "limits": "There is no silicon channel, gate metal or fixed charge, and the layer was put at the interface by hand. The potentials have no explicit long-range electrostatics. PET-MAD's energies favour large dipoles more than r²SCAN's do, so it probably exaggerates differences between layers. The slab's free faces can set its gap. The melt's height is fixed by an assumed volume for each oxide, which the added thickness mostly repeats.", "note": "This is one small glass. Its step scatters from glass to glass by 0.6 to 1.2 V, depending on the layer, so only the mean of many is a prediction. A state's shares are as the DFT code divides it among the atoms, and another division would give other shares.", "zero_of_the_shifts": "The blank only adds HfO₂ to HfO₂, which should shift nothing, yet its vacuum step lies 0.26 ± 0.05 V from that of the stack with no layer, for an unknown cause. So the zero of these shifts is unsure by about that much, and those from the blank were mostly more negative than the measured ones. This layer's mean shift is negative from the blank and positive from the stack with no layer, so the calculation doesn't show which way it moves a threshold.", "threshold_shift_of_all_cells_V": {"mean": -0.114, "standard_error": 0.075, "cells": 125, "mean_from_the_stack_with_no_layer": 0.138}, "r2SCAN": {"vacuum_step_hafnia_less_silica_eV": -1.119, "slab_gap_eV": 3.834, "highest_filled_state_shares": {"O": 0.95, "Si": 0.0, "Hf": 0.05, "Zr": 0.0, "P": 0.0}, "lowest_empty_state_shares": {"O": 0.35, "Si": 0.0, "Hf": 0.64, "Zr": 0.01, "P": 0.0}, "threshold_shift_V": -0.672, "largest_force_left_eV_per_angstrom": 0.114, "dopants": {"P": {"effective_coordination_number": 3.99, "oxygen_bond_angstrom": 1.535, "share_of_its_oxygens_on_Si": 0.0, "share_of_its_oxygens_on_Hf": 0.62}, "Zr": {"effective_coordination_number": 5.17, "oxygen_bond_angstrom": 2.065, "share_of_its_oxygens_on_Si": 0.43, "share_of_its_oxygens_on_Hf": 0.5}}, "Si_O_Si_bridges": 42, "oxygens_on_one_Si": 12, "O_O_bonds": 0}, "structure_from_the_learned_potentials": {"cell_angstrom": [10.5, 10.5, 30.0], "elements": "O O Si O Si O Si O O O O Si O Si O O Si O O O O O O Si O O O O Si O O O Si Si Si O O Si O O Si O Si O O Si Si O O Si O Si Si O Si Si O O O O O O O O O O O Si O O Si Si Hf O O Hf O Hf Hf O O O O O O Hf O Hf O O O O O Hf Hf O Hf Hf O O Hf Hf O O Hf Hf Hf O O Hf O Hf O O O O O O Hf Hf O O O Hf O Hf O O O O O O O O O O O O Hf O O O Hf Hf Zr O O O O P Zr Zr O Zr O O O Zr O O O O O O P O O O Zr", "tags": "1110001100010010101011111100111101111010010011000101000010111001101101012222221122122222112122221221112112112121112222121212112111211111211211211111111111111111111111111", "positions_angstrom": [[6.478, 5.049, 10.777], [3.39, 5.482, 10.096], [0.223, 5.085, 11.922], [10.055, 2.446, 9.171], [4.059, 4.326, 6.221], [10.076, 6.903, 8.012], [2.49, 6.589, 10.87], [7.305, 4.14, 13.192], [9.13, 8.247, 6.134], [6.52, 6.773, 7.975], [8.006, 0.011, 6.066], [5.129, 9.866, 10.779], [5.602, 4.932, 6.155], [1.937, 6.441, 5.913], [1.379, 7.313, 9.917], [5.473, 0.71, 6.803], [4.47, 6.549, 14.173], [7.048, 4.171, 8.207], [8.968, 8.513, 12.337], [9.766, 10.467, 7.919], [8.886, 0.514, 10.426], [5.551, 8.457, 10.062], [3.831, 0.161, 10.229], [2.861, 1.305, 9.647], [5.084, 3.351, 9.516], [9.592, 6.074, 11.312], [3.003, 5.303, 5.375], [2.064, 6.485, 7.538], [9.183, 8.841, 13.909], [5.013, 5.464, 13.067], [2.776, 2.931, 9.925], [3.349, 7.792, 11.459], [3.913, 1.186, 6.647], [8.476, 7.215, 11.5], [6.604, 3.812, 9.733], [6.347, 0.405, 10.686], [1.61, 5.894, 12.044], [9.46, 9.825, 6.429], [7.281, 6.695, 12.458], [7.665, 1.368, 8.26], [1.809, 9.397, 6.17], [8.035, 7.668, 10.005], [6.841, 5.403, 7.152], [6.835, 9.361, 8.179], [10.109, 10.142, 13.87], [0.417, 2.316, 10.589], [6.793, 7.977, 9.034], [0.389, 10.054, 5.645], [3.007, 0.001, 5.938], [7.614, 1.233, 11.172], [3.948, 2.685, 5.928], [3.676, 4.124, 9.279], [1.074, 7.456, 8.373], [0.328, 6.162, 5.608], [9.141, 1.09, 8.935], [9.542, 6.713, 6.486], [1.853, 10.278, 12.672], [3.537, 4.511, 7.701], [7.514, 2.744, 10.536], [7.854, 1.36, 12.748], [0.542, 3.892, 10.876], [3.166, 1.264, 8.093], [1.465, 8.93, 7.733], [10.485, 1.783, 12.156], [4.87, 9.846, 12.399], [2.218, 7.992, 5.408], [0.982, 1.626, 14.504], [6.488, 5.287, 12.396], [8.254, 5.712, 6.372], [1.375, 1.032, 10.217], [6.946, 0.243, 7.309], [0.671, 0.678, 13.235], [9.868, 8.879, 24.188], [2.864, 2.382, 22.619], [8.113, 4.786, 24.615], [8.117, 0.971, 23.1], [9.862, 2.384, 22.616], [4.615, 0.971, 23.103], [3.953, 10.06, 16.844], [9.196, 2.768, 15.571], [2.864, 7.629, 22.603], [1.116, 10.023, 24.62], [0.51, 7.671, 17.353], [8.119, 10.028, 24.621], [9.866, 5.102, 22.8], [6.367, 8.88, 24.192], [6.365, 10.356, 22.81], [1.118, 6.217, 23.083], [7.586, 6.08, 20.806], [5.877, 6.367, 18.744], [4.613, 10.027, 24.625], [4.666, 0.819, 20.892], [9.871, 7.63, 22.6], [2.866, 3.635, 24.201], [6.365, 3.638, 24.196], [8.114, 2.342, 24.572], [3.239, 2.179, 20.595], [9.864, 3.636, 24.198], [9.867, 10.356, 22.804], [9.807, 4.99, 17.674], [7.914, 9.902, 16.92], [8.36, 3.553, 17.338], [4.617, 2.34, 24.576], [4.52, 3.603, 20.595], [6.546, 10.379, 20.559], [1.116, 0.97, 23.098], [0.149, 5.396, 19.538], [1.991, 0.319, 17.084], [1.116, 7.581, 24.558], [10.208, 8.461, 20.756], [1.116, 4.78, 24.616], [7.383, 7.661, 19.479], [8.076, 8.921, 20.907], [5.349, 8.724, 20.254], [6.366, 5.103, 22.795], [8.119, 7.587, 24.554], [6.361, 2.382, 22.616], [2.868, 5.1, 22.802], [3.565, 7.921, 20.223], [8.117, 6.22, 23.081], [2.944, 7.07, 14.08], [4.617, 4.784, 24.617], [4.455, 6.259, 20.912], [2.866, 8.878, 24.191], [10.048, 3.757, 20.282], [9.927, 1.769, 20.21], [1.112, 2.337, 24.573], [7.092, 9.92, 18.738], [3.952, 4.21, 17.534], [1.671, 8.809, 20.122], [6.368, 7.633, 22.602], [6.887, 3.943, 18.709], [5.306, 7.917, 13.902], [9.901, 10.341, 16.808], [0.952, 6.526, 20.983], [10.162, 4.414, 13.269], [4.62, 7.586, 24.554], [8.107, 1.156, 20.933], [5.978, 4.931, 20.303], [2.866, 10.354, 22.807], [10.167, 10.131, 19.494], [1.252, 1.345, 20.958], [4.616, 6.219, 23.081], [1.051, 9.36, 18.155], [0.444, 1.65, 16.414], [6.197, 3.372, 16.123], [8.035, 7.923, 17.434], [1.928, 4.974, 18.684], [3.752, 9.838, 14.914], [5.952, 1.872, 16.211], [9.398, 6.727, 16.579], [3.139, 8.835, 13.135], [9.738, 2.21, 18.173], [5.875, 9.771, 14.277], [3.286, 8.717, 18.213], [5.837, 1.319, 14.8], [4.8, 6.097, 15.666], [5.742, 5.2, 17.065], [9.642, 7.549, 14.758], [7.711, 5.374, 16.424], [7.281, 1.419, 16.901], [1.656, 3.377, 16.693], [9.449, 7.186, 19.451], [2.523, 2.55, 18.782], [2.531, 3.806, 17.871], [7.859, 9.419, 14.733], [5.879, 9.546, 16.346], [4.755, 1.446, 17.08], [8.831, 2.989, 13.604]]}, "structure_after_r2SCAN": {"cell_angstrom": [10.5, 10.5, 30.0], "elements": "O O Si O Si O Si O O O O Si O Si O O Si O O O O O O Si O O O O Si O O O Si Si Si O O Si O O Si O Si O O Si Si O O Si O Si Si O Si Si O O O O O O O O O O O Si O O Si Si Hf O O Hf O Hf Hf O O O O O O Hf O Hf O O O O O Hf Hf O Hf Hf O O Hf Hf O O Hf Hf Hf O O Hf O Hf O O O O O O Hf Hf O O O Hf O Hf O O O O O O O O O O O O Hf O O O Hf Hf Zr O O O O P Zr Zr O Zr O O O Zr O O O O O O P O O O Zr", "tags": "1110001100010010101011111100111101111010010011000101000010111001101101012222221122122222112122221221112112112121112222121212112111211111211211211111111111111111111111111", "positions_angstrom": [[6.521, 5.063, 10.803], [3.406, 5.516, 10.1], [0.251, 5.109, 11.922], [10.055, 2.446, 9.171], [4.059, 4.326, 6.221], [10.076, 6.903, 8.012], [2.504, 6.621, 10.885], [7.357, 4.122, 13.206], [9.13, 8.247, 6.134], [6.52, 6.773, 7.975], [8.006, 0.011, 6.066], [5.148, 9.889, 10.785], [5.602, 4.932, 6.155], [1.937, 6.441, 5.913], [1.391, 7.321, 9.917], [5.473, 0.71, 6.803], [4.594, 6.623, 14.218], [7.048, 4.171, 8.207], [8.97, 8.572, 12.336], [9.766, 10.467, 7.919], [8.9, 0.524, 10.43], [5.556, 8.471, 10.068], [3.847, 0.183, 10.237], [2.873, 1.32, 9.65], [5.09, 3.394, 9.544], [9.65, 6.134, 11.32], [3.003, 5.303, 5.375], [2.064, 6.485, 7.538], [9.222, 8.907, 13.905], [5.096, 5.512, 13.12], [2.786, 2.948, 9.924], [3.347, 7.834, 11.483], [3.913, 1.186, 6.647], [8.511, 7.249, 11.512], [6.618, 3.833, 9.747], [6.37, 0.42, 10.666], [1.65, 5.896, 12.063], [9.46, 9.825, 6.429], [7.36, 6.689, 12.497], [7.665, 1.368, 8.26], [1.809, 9.397, 6.17], [8.029, 7.667, 10.017], [6.841, 5.403, 7.152], [6.835, 9.361, 8.179], [10.144, 10.21, 13.851], [0.432, 2.342, 10.579], [6.793, 7.977, 9.034], [0.389, 10.054, 5.645], [3.007, 0.001, 5.938], [7.629, 1.245, 11.176], [3.948, 2.685, 5.928], [3.68, 4.152, 9.287], [1.074, 7.456, 8.373], [0.328, 6.162, 5.608], [9.141, 1.09, 8.935], [9.542, 6.713, 6.486], [1.939, 10.354, 12.732], [3.537, 4.511, 7.701], [7.526, 2.75, 10.532], [7.866, 1.358, 12.755], [0.538, 3.925, 10.854], [3.166, 1.264, 8.093], [1.465, 8.93, 7.733], [10.514, 1.819, 12.156], [4.91, 9.907, 12.409], [2.218, 7.992, 5.408], [0.985, 1.712, 14.51], [6.555, 5.291, 12.427], [8.254, 5.712, 6.372], [1.386, 1.052, 10.218], [6.946, 0.243, 7.309], [0.724, 0.738, 13.248], [10.026, 9.046, 24.259], [3.022, 2.548, 22.69], [8.271, 4.952, 24.686], [8.275, 1.138, 23.171], [10.021, 2.55, 22.688], [4.773, 1.138, 23.174], [4.041, 10.147, 16.875], [9.252, 2.85, 15.62], [3.023, 7.796, 22.674], [1.274, 10.19, 24.691], [0.609, 7.765, 17.387], [8.277, 10.194, 24.692], [10.025, 5.269, 22.871], [6.525, 9.047, 24.263], [6.523, 10.523, 22.882], [1.276, 6.384, 23.154], [7.742, 6.228, 20.883], [6.032, 6.488, 18.813], [4.771, 10.194, 24.697], [4.828, 0.984, 20.965], [10.029, 7.796, 22.671], [3.025, 3.802, 24.272], [6.524, 3.805, 24.267], [8.272, 2.508, 24.643], [3.394, 2.326, 20.667], [10.023, 3.803, 24.27], [10.026, 10.523, 22.876], [9.923, 5.112, 17.734], [7.998, 9.96, 16.966], [8.484, 3.662, 17.409], [4.776, 2.506, 24.647], [4.662, 3.758, 20.665], [6.692, 10.492, 20.633], [1.274, 1.137, 23.17], [0.28, 5.54, 19.585], [2.083, 0.411, 17.112], [1.274, 7.748, 24.63], [10.333, 8.616, 20.826], [1.275, 4.946, 24.688], [7.542, 7.78, 19.522], [8.206, 9.043, 20.978], [5.429, 8.885, 20.35], [6.524, 5.27, 22.866], [8.277, 7.754, 24.625], [6.52, 2.549, 22.687], [3.026, 5.267, 22.874], [3.673, 8.049, 20.302], [8.275, 6.387, 23.152], [3.056, 7.123, 14.145], [4.776, 4.951, 24.688], [4.609, 6.408, 20.986], [3.024, 9.045, 24.262], [10.183, 3.894, 20.31], [10.08, 1.896, 20.261], [1.27, 2.503, 24.644], [7.223, 9.956, 18.805], [4.056, 4.344, 17.548], [1.783, 8.945, 20.162], [6.526, 7.8, 22.673], [7.036, 4.081, 18.787], [5.389, 8.008, 13.901], [9.989, 10.434, 16.837], [1.108, 6.656, 21.04], [10.179, 4.427, 13.26], [4.778, 7.753, 24.625], [8.263, 1.283, 20.99], [6.131, 5.073, 20.393], [3.024, 10.521, 22.878], [10.296, 10.279, 19.543], [1.401, 1.505, 21.028], [4.775, 6.386, 23.153], [1.152, 9.457, 18.192], [0.523, 1.735, 16.456], [6.319, 3.455, 16.238], [8.179, 7.998, 17.461], [2.032, 5.056, 18.716], [3.849, 9.926, 14.94], [6.081, 1.953, 16.307], [9.525, 6.798, 16.571], [3.216, 8.876, 13.174], [9.876, 2.323, 18.216], [5.946, 9.882, 14.295], [3.403, 8.822, 18.261], [5.998, 1.413, 14.886], [4.984, 6.222, 15.71], [5.87, 5.306, 17.138], [9.736, 7.629, 14.742], [7.832, 5.463, 16.469], [7.391, 1.49, 17.019], [1.78, 3.438, 16.737], [9.592, 7.337, 19.519], [2.7, 2.654, 18.834], [2.653, 3.893, 17.909], [7.924, 9.479, 14.758], [5.971, 9.647, 16.372], [4.861, 1.521, 17.142], [8.891, 2.977, 13.641]]}, "run_times": ["melt and quench of 2 cells with the learned potential PET-MAD, 64 runs (169 atoms): 2,249 to 5,240 s each on 4 vCPUs (AMD EPYC, Intel Xeon).", "r²SCAN relaxation, 126 runs (169 atoms): 118 to 813 s each on 16 vCPUs (AMD EPYC, Intel Xeon).", "HSE06 single point, 3 runs (169 atoms): 500 to 731 s each on 16 vCPUs (AMD EPYC)."]}